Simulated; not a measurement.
{"step": "CNH2* → NH2* + C*", "covered_by": "C*, 4 in the cell, or 4.0 a nm²", "face": "Rh(111)", "about": "Part of a network of reactions for the thermal atomic layer deposition of Rh on itself. The slab was cut from the crystal at rev-vdW-DF2's lattice (a = 3.811 Å), and is 6.6 Å thick, with its lowest 50% of atoms held. In rev-vdW-DF2's tests of this slab with Cl, CO and an adatom, a finer k-mesh than the energies' moved an energy of adsorption by up to 0.01 eV (0.6%), a wider cell (where the site was the same) by 0.04 eV (2.1%), and more held layers by 0.06 eV (3.0%), where the percentages are of those energies' mean size. The clean slab has no moment in rev-vdW-DF2, but r²SCAN+rVV10 has a magnetic state that is 3 meV an atom lower, which isn't used.", "method": "Plane-wave PAW DFT in our DFT code. rev-vdW-DF2 made the structures and vibrations, from starts that learned potentials proposed, and r²SCAN+rVV10, optB88-vdW and RPBE are single points on those structures. optB88-vdW is close kin to rev-vdW-DF2, so their agreement shows little. RPBE has no dispersion, so it binds large fragments too weakly, to the slab and to each other. A star marks what is adsorbed. Energies are electronic, with no zero-point energy unless they say so. PET-MAD ran with D3 dispersion. The slab is Rh64, with its lowest 32 atoms held, in a cell of 1.01 nm² by 22.5 Å, with a dipole correction. Its k-mesh is 2×2 shifted for structures and 3×3 shifted for energies, which are extrapolated from a Gaussian smearing of 0.2 eV. Each energy had a search for lower electronic states. rev-vdW-DF2's also tested for a magnet, and the other methods have spin only where it found one. In a bond or a structure the slab's atoms are marked (s) and the layer's (l), and z is from the slab's highest atom under the layer alone. Atoms count as bonded within 1.22 times the sum of their covalent radii plus 0.1 Å, and hollows of different stacking aren't told apart. Wavenumbers are with the slab held still, so by the reduced mass the stretch of a bond to one of its atoms is too low, by up to about half where that atom is much the lighter. The layer is held still too, so the stretch of a heavy atom's bond to one of its light atoms can be several times too low. The layer's copies are spectators, and whatever the equation names is added to them. Every structure has that same count, which stay whole on the slab but are arranged anew, and its energy is taken against the layer alone, as its own search arranged it, which needn't be the lowest way. What is added can squeeze the spectators into the rest of a small cell, which can cost more than on a wide face at this coverage. Only a metal atom that is added, bare or in a complex, may bond to spectators, and not if one of its ligands is their like. Any other bond to one counts as another species, and so as another step. Whether such a layer would form, or last at a process's temperature, isn't tested here. Each reactant and product is at its lowest found, in a cell of its own with the whole layer.", "the_layer_alone_in_rev-vdW-DF2": {"copies_by_their_bonds": {"C to 3 Rh": 4}}, "search": "The learned potential PET-MAD began 18 scans and 40 guesses with the bonds half made, tried tops in 112 further arrangements of the spectators, and refined the lowest. DFT tried 3 of its lowest paths, and a lower one may exist. Moves between sites, of the spectators too, are taken to be faster than the step.", "known_errors": ["Against 15 barriers of small molecules on Ru, Rh, Ir and NiAl, derived from measurements (three are those of functionals that match molecular beams, one of them RPBE), the mean absolute error was 0.41 eV (46% of the mean size) in rev-vdW-DF2, 0.50 (55%) in r²SCAN+rVV10, 0.35 (39%) in optB88-vdW and 0.16 (18%) in RPBE. On average rev-vdW-DF2 put the 7 from the gas 0.56 eV (77%) too low, the 5 splittings on the surface 0.29 eV (31%) too low and the 3 recombinations 0.28 eV (22%) too high. In rev-vdW-DF2, 29 differences between them of over 0.2 eV (0.87 on average) were 58% off, and 86% had the right sign. So rev-vdW-DF2 missed our pass mark (0.2 eV and 25%, with differences under 50% off and 85% right in sign). RPBE met it. Trends between faces are barely tested. No measured case had a halogen, a precursor or a large ligand, or was on Mo or a silicide.", "That check is of clean faces. Among spectators only two values were checked, water's binding among O on Ru and CO's barrier to burning among O on Rh (with 0.44 of a layer, against the measured 0.5), and the mean absolute error was 0.18 eV (20% of the mean size) in rev-vdW-DF2, 0.33 (37%) in r²SCAN+rVV10, 0.18 (21%) in optB88-vdW and 0.27 (30%) in RPBE. These are too few for a pass.", "A lower arrangement may exist. A fragment that is no step's reactant has seldom had such a start.", "Of 161 random states and tops on covered faces, a search twice as long from another seed found one lower by over 0.1 eV for 29 (18%), by 1.12 eV at most, and only a higher one for 25. It found one for 1 of the 2 that had none.", "In 14 random cases with no spin in the narrower cells, VASP's r²SCAN+rVV10 gave the saddles' heights over their two ends within 0.008 eV of this program's on average (1.0% of their mean size), and 0.04 eV at worst."], "outcome": "The top is a saddle that was converged on DFT's forces, with a negative curvature along its mode. DFT relaxations from its two sides gave the structures before and after it. Those could stop at 0.05 eV/Å, so either may be a shelf and no true minimum.", "top_above_the_reactants_eV": {"covered": {"rev-vdW-DF2": 2.0, "r²SCAN+rVV10": 2.02, "optB88-vdW": 1.96, "RPBE": 2.1, "range": "0.14 eV, 7% of their mean size (0.06 eV without RPBE)"}, "clean": {"rev-vdW-DF2": 1.79, "r²SCAN+rVV10": 1.77, "optB88-vdW": 1.8, "RPBE": 1.88}}, "top_above_the_products_eV": {"covered": {"rev-vdW-DF2": 1.07, "r²SCAN+rVV10": 1.2, "optB88-vdW": 1.04, "RPBE": 0.99, "range": "0.21 eV, 20% of their mean size (0.16 eV without RPBE)"}, "clean": {"rev-vdW-DF2": 1.47, "r²SCAN+rVV10": 1.62, "optB88-vdW": 1.45, "RPBE": 1.36}}, "reaction_energy_eV": {"covered": {"rev-vdW-DF2": 0.93, "r²SCAN+rVV10": 0.82, "optB88-vdW": 0.92, "RPBE": 1.11, "range": "0.29 eV, 31% of their mean size (0.11 eV without RPBE)", "signs": "agree"}, "clean": {"rev-vdW-DF2": 0.33, "r²SCAN+rVV10": 0.15, "optB88-vdW": 0.34, "RPBE": 0.52}}, "rise_of_the_top_from_the_clean_face_eV": {"rev-vdW-DF2": 0.42, "r²SCAN+rVV10": 0.5, "optB88-vdW": 0.37, "RPBE": 0.39, "range": "0.13 eV, 31% of their mean size (0.13 eV without RPBE)", "signs": "agree"}, "rates": {"about": "By transition-state theory, at kT/h over the highest in free energy of the top and the two sides, with no tunnelling, diffusion or count of equivalent paths. Where two fragments meet, a constant is per site, and is to be multiplied by both coverages. The adsorbate's atoms vibrate harmonically on a rigid slab, with imaginary modes and those under 50 cm⁻¹ raised to that, which understates the entropy of what is loosely bound. They leave out the layer's own vibrations and the entropy of its arrangements.", "°C": [200, 300, 400], "forward": {"rev-vdW-DF2_zero_point_change_to_the_top_eV": -0.06, "rev-vdW-DF2_prefactor_over_the_top_at_300_°C_per_s": "2.1e+12", "log10_rate_constant_per_s": {"rev-vdW-DF2": [-8.3, -4.7, -2.2], "r²SCAN+rVV10": [-8.6, -4.9, -2.4], "optB88-vdW": [-8.0, -4.4, -1.9], "RPBE": [-9.4, -5.6, -2.9], "range": [1.4, 1.2, 1.0], "range_without_RPBE": [0.6, 0.5, 0.5]}}, "backward": {"rev-vdW-DF2_zero_point_change_to_the_top_eV": -0.05, "rev-vdW-DF2_prefactor_over_the_top_at_300_°C_per_s": "1.5e+13", "log10_rate_constant_per_s": {"rev-vdW-DF2": [2.3, 4.2, 5.6], "r²SCAN+rVV10": [0.9, 3.1, 4.7], "optB88-vdW": [2.6, 4.5, 5.8], "RPBE": [3.1, 4.9, 6.2], "range": [2.2, 1.8, 1.5], "range_without_RPBE": [1.7, 1.4, 1.1]}}}, "in_rev-vdW-DF2": {"apart": {"CNH2*": "C to 3 Rh", "C*": "C to 3 Rh", "NH2*": "N to 2 Rh"}, "along_the_path": {"before": {"eV_against_the_top_on_the_structures_mesh": -1.85, "parting_C1–N2_Å": 1.34, "bonded": "C to 3 Rh"}, "top": {"eV_against_the_top_on_the_structures_mesh": 0.0, "parting_C1–N2_Å": 2.16, "bonded": "C to 3 Rh; N to 1 Rh"}, "after": {"eV_against_the_top_on_the_structures_mesh": -1.01, "parting_C1–N2_Å": 4.01, "bonded": "C to 3 Rh; N to 2 Rh"}}, "at_the_top": {"bonds_to_the_slab_Å": {"C1–Rh(s)": [1.89, 1.9, 2.04], "N2–Rh(s)": [1.99]}, "own_bonds_Å": {"N2–H3": 1.02, "N2–H4": 1.02}, "bader_charge_e": -0.4, "bader_charges_e": {"C1": -0.3, "N2": -0.88, "H3": 0.39, "H4": 0.39}, "work_function_eV": {"the_layer_alone": 5.79, "with_it": 5.31}, "wavenumbers_cm-1": "327i 162 246 451 466 514 539 578 696 1444 3352 3479", "to_the_nearest_spectators_Å": ["H4–C(l) 3.51", "C1–C(l) 3.53", "N2–C(l) 3.57"], "structure_Å": "C1 0.00 0.00 1.14; N2 1.70 1.04 1.99; H3 2.20 0.35 2.56; H4 1.30 1.79 2.55; Rh(s) -1.61 -0.93 0.29; Rh(s) 1.05 -1.04 -0.06; Rh(s) -0.37 1.41 -0.06; Rh(s) 2.30 1.37 0.13; C(l) -0.36 4.46 0.99; C(l) -2.98 -1.89 1.16; C(l) 4.93 -0.16 1.05"}}, "run_times": ["a search for a fragment's layers with the learned potential PET-MAD (78 atoms): 1,250 s on 16 vCPUs (AMD EPYC).", "anneals by molecular dynamics, and relaxations with a learned potential, and not DFT (68 atoms): 136 s on one shared H100.", "relaxations with a learned potential, and not DFT (68 atoms): 1 s on one shared H100.", "rev-vdW-DF2 relaxation of a slab in our DFT code, 5 runs (68 atoms): 26 to 57 s each on 16 vCPUs (AMD EPYC, Intel Xeon).", "rev-vdW-DF2 single point on a slab in our DFT code, with a search for lower electronic states, 3 runs (68 to 72 atoms): 28 to 237 s each on 16 vCPUs (AMD EPYC).", "a search for a fragment's poses with the learned potential PET-MAD (68 atoms): 144 s on 16 vCPUs (AMD EPYC).", "a search for a step's saddles with the learned potential PET-MAD, 2 runs (68 to 72 atoms): 1,047 to 1,311 s each on 16 vCPUs (AMD EPYC).", "a search for a fragment's poses among spectators with the learned potential PET-MAD (72 atoms): 146 s on 16 vCPUs (AMD EPYC).", "rev-vdW-DF2 search for a saddle and its ends in our DFT code, with the learned potential PET-MAD choosing the steps (72 atoms): 826 s on 16 vCPUs (AMD EPYC).", "r²SCAN+rVV10 single point on a slab in our DFT code, with a search for lower electronic states, 2 runs (68 to 72 atoms): 116 to 256 s each on 16 vCPUs (AMD EPYC).", "optB88-vdW single point on a slab in our DFT code, with a search for lower electronic states, 2 runs (68 to 72 atoms): 49 to 71 s each on 16 vCPUs (AMD EPYC, Intel Xeon).", "RPBE single point on a slab in our DFT code, with a search for lower electronic states, 2 runs (68 to 72 atoms): 29 to 49 s each on 16 vCPUs (AMD EPYC, Intel Xeon).", "rev-vdW-DF2 force constants of an adsorbate by finite differences in our DFT code (72 atoms): 281 s on 16 vCPUs (AMD EPYC)."]}